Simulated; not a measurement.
{"series": "Exchange of hydroxide, oxide or water for C₆H₆O₂, to give W(VI) with n × catecholate, at a net charge of −2", "what_changes": "the number of ligands, n", "about": "These values are gathered from the members' own records, and the series may have further members that aren't given here. A pair of members is compared in the methods that have both. The methods disagree on it if two put it in opposite orders, each by more than any stated margin, and it's otherwise too close to tell if one is within that margin. Signs are counted likewise. A percentage is null where the mean size is within the margin. Agreement between methods doesn't show that they're right.", "quantities": [{"quantity": "log₁₀ K of exchange, with 12 outer waters", "methods_and_checks": ["Single points in def2-TZVPD and SMD water, with any CCSD(T) in a local approximation (DLPNO) and near its basis limit, on B3LYP-D4's structures and vibrations of the lowest forms that a learned potential proposed, at 25 °C. Any CCSD(T) has ωB97M-V's outer waters. All methods share their arrangements, which scatter by about 6 kJ/mol a solute, so small differences between members may be chance. We found too few measured constants of this sort to check it. As a rough guide, this is the check of our binding constants. Against 553 binding constants that were measured, or follow from measured constants, ωB97M-V's values with 12 outer waters were 2.5 powers of ten off on average (50% of their mean size), with a mean error of +1.8.", {"for": ["n = 1"], "about": "The local approximation can err more for a metal's oxo ions than for other species. On seven such reactions it was within 0.04 eV of canonical CCSD(T) for four, and off by 1.0, 2.2 and 2.3 powers of ten for the rest, the last being for HMnO₄'s pKa with no outer waters, which it puts at −2.0 against the canonical −4.3 (about 50% off)."}], "members": [{"member": "n = 1", "note": "[WO₄]²⁻ + C₆H₆O₂ ⇌ [WO₃(C₆H₄O₂)(H₂O)]²⁻.", "ωB97M-V": 4.4, "PBE0-D3(BJ)": 2.9, "r²SCAN-D4": 4.8, "CCSD(T)": 5.2}, {"member": "n = 2", "note": "[WO₃(C₆H₄O₂)(H₂O)]²⁻ + C₆H₆O₂ ⇌ [WO₂(C₆H₄O₂)₂]²⁻ + 2 H₂O.", "ωB97M-V": 4.5, "PBE0-D3(BJ)": 4.7, "r²SCAN-D4": 4.6}], "agreement": {"margin": 0.5, "all methods": {"on_each_member's_sign": {"agree": 2, "disagree": 0}, "on_each_pair's_order": {"agree": 0, "disagree": 0, "too_close_to_tell": 1}}, "PBE0-D3(BJ) against ωB97M-V": {"on_each_member's_sign": {"agree": 2, "disagree": 0}, "on_each_pair's_order": {"agree": 0, "disagree": 0, "too_close_to_tell": 1}, "mean_difference": -0.65, "mean_absolute_difference_as_percent_of_the_mean_size": 19.1, "mean_absolute_difference_in_changes_between_members_as_percent_of_their_mean_size": null}, "r²SCAN-D4 against ωB97M-V": {"on_each_member's_sign": {"agree": 2, "disagree": 0}, "on_each_pair's_order": {"agree": 0, "disagree": 0, "too_close_to_tell": 1}, "mean_difference": 0.25, "mean_absolute_difference_as_percent_of_the_mean_size": 5.6, "mean_absolute_difference_in_changes_between_members_as_percent_of_their_mean_size": null}}}, {"quantity": "log₁₀ K of exchange, with no outer waters", "methods_and_checks": ["Single points in def2-TZVPD and SMD water, with any CCSD(T) in a local approximation (DLPNO) and near its basis limit, on B3LYP-D4's structures and vibrations of the lowest forms that a learned potential proposed, at 25 °C. Each species' form was chosen by ωB97M-V, allowing for outer waters, and so needn't be its lowest without them, or in another method. We found too few measured constants of this sort to check it. As a rough guide, this is the check of our binding constants. Against 553 binding constants that were measured, or follow from measured constants, ωB97M-V's values with no outer waters were 9.3 powers of ten off on average (185% of their mean size), with a mean error of +9.3.", {"for": ["n = 1"], "about": "The local approximation can err more for a metal's oxo ions than for other species. On seven such reactions it was within 0.04 eV of canonical CCSD(T) for four, and off by 1.0, 2.2 and 2.3 powers of ten for the rest, the last being for HMnO₄'s pKa with no outer waters, which it puts at −2.0 against the canonical −4.3 (about 50% off)."}], "members": [{"member": "n = 1", "note": "[WO₄]²⁻ + C₆H₆O₂ ⇌ [WO₃(C₆H₄O₂)(H₂O)]²⁻.", "ωB97M-V": 2.1, "PBE0-D3(BJ)": 1.3, "r²SCAN-D4": 3.6, "LC-ωPBE-D3(BJ)": 1.7, "CCSD(T)": 2.9}, {"member": "n = 2", "note": "[WO₃(C₆H₄O₂)(H₂O)]²⁻ + C₆H₆O₂ ⇌ [WO₂(C₆H₄O₂)₂]²⁻ + 2 H₂O.", "ωB97M-V": 7.8, "PBE0-D3(BJ)": 7.8, "r²SCAN-D4": 8.3, "LC-ωPBE-D3(BJ)": 8.0}], "agreement": {"margin": 0.5, "all methods": {"on_each_member's_sign": {"agree": 2, "disagree": 0}, "on_each_pair's_order": {"agree": 1, "disagree": 0}}, "PBE0-D3(BJ) against ωB97M-V": {"on_each_member's_sign": {"agree": 2, "disagree": 0}, "on_each_pair's_order": {"agree": 1, "disagree": 0}, "mean_difference": -0.4, "mean_absolute_difference_as_percent_of_the_mean_size": 8.1, "mean_absolute_difference_in_changes_between_members_as_percent_of_their_mean_size": 14.0}, "r²SCAN-D4 against ωB97M-V": {"on_each_member's_sign": {"agree": 2, "disagree": 0}, "on_each_pair's_order": {"agree": 1, "disagree": 0}, "mean_difference": 1.0, "mean_absolute_difference_as_percent_of_the_mean_size": 20.2, "mean_absolute_difference_in_changes_between_members_as_percent_of_their_mean_size": 17.5}, "LC-ωPBE-D3(BJ) against ωB97M-V": {"on_each_member's_sign": {"agree": 2, "disagree": 0}, "on_each_pair's_order": {"agree": 1, "disagree": 0}, "mean_difference": -0.1, "mean_absolute_difference_as_percent_of_the_mean_size": 6.1, "mean_absolute_difference_in_changes_between_members_as_percent_of_their_mean_size": 10.5}}}, {"quantity": "the product's shortest bond from the centre to that ligand, in Å", "methods_and_checks": ["B3LYP-D4 in C-PCM water, with no outer waters. Each species' form was chosen by ωB97M-V, allowing for outer waters, and so needn't be its lowest without them, or in another method."], "members": [{"member": "n = 1", "note": "In [WO₃(C₆H₄O₂)(H₂O)]²⁻.", "B3LYP-D4": 2.116}, {"member": "n = 2", "note": "In [WO₂(C₆H₄O₂)₂]²⁻.", "B3LYP-D4": 2.002}]}]}